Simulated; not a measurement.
{"formula": "SrNiAl9", "space_group": "P6_3/mmc", "property": "relaxed structure and formation energy", "method": {"name": "r²SCAN", "program": "dft", "known_error": "On alloys and other crystals with few anions or none in our tests, it missed measured formation enthalpies by 0.05 eV per atom and volumes by 1.5% on average. Its competing phases and elements may have used one too. Put on one zero, their energies agreed within 0.13 meV per atom in nine of ten, but about one magnetic run in fifty ended in another state."}, "notes": ["A learned potential took the relaxation's first steps, and DFT finished it. No distortion of lower symmetry was looked for, except any that an order of spins or orbitals brings, so the crystal may be unstable against one.", "The hull is built from a list of measured and predicted phases of these elements, in the same method. Most of those were relaxed by a learned potential and then loosely by DFT, which in a few left the potential's cell as it was.", "In our tests the cohesive energies of 22 transition metals missed by 0.4 eV per atom on average, and a compound carries its elements' errors in proportion.", "The states at the Fermi level are averaged over about 0.1 eV.", "A label such as Al1 counts that element's sites, in the structure's order.", "The formation energy is relative to fcc Sr (ferromagnetic in r²SCAN, unlike the real metal; the moments lower that metal by about 8 meV per Sr atom), ferromagnetic fcc Ni and fcc Al.", "Our list of phases has no other structure of this formula, so none was compared."], "structure": {"cell": {"a": 7.568, "c": 7.99}, "sites": [["Sr", "2b", 0, 0, 0.25], ["Ni", "2c", "1/3", "2/3", 0.25], ["Al", "6h", 0.5214, 0.0428, 0.25], ["Al", "12k", 0.2108, 0.4216, 0.0137]], "relaxed_in": "r²SCAN", "before_relaxation": {"source": "a guess, made by putting other elements into another crystal's structure, and relaxing or resizing it with learned potentials", "space_group": "P6_3/mmc", "cell": {"a": 7.572, "c": 8.022}, "sites": [["Sr", "2b", 0, 0, 0.25], ["Ni", "2c", "1/3", "2/3", 0.25], ["Al", "6h", 0.5214, 0.0428, 0.25], ["Al", "12k", 0.2109, 0.4218, 0.0135]]}}, "values": {"formation_energy_eV_per_atom": -0.264, "energy_above_hull_meV_per_atom": 5, "cohesive_energy_eV_per_atom": 3.79, "band_gap_eV": 0.0, "states_at_fermi_level_per_eV_per_atom": 0.28, "unenhanced_sommerfeld_coefficient_mJ_per_K2_per_mol_of_atoms": 0.66, "density_g_per_cm3": 3.26, "volume_Å3_per_atom": 18.01, "magnetic_order": "none", "dimensions_of_bonding": 3, "is_polar": false, "nearest_neighbours_Å": {"Ni–Al": 2.47, "Sr–Al": 3.35}, "neighbours": {"Sr": "18 Al (6 at 3.35, 6 at 3.47 and 6 at 3.79 Å) and 2 Sr at 4.00 Å", "Ni": "9 Al (3 at 2.47 and 6 at 2.48 Å) [tricapped trigonal prism]", "Al1": "1 Ni at 2.47 Å, 8 Al (4 at 2.75 and 4 at 2.87 Å) and 2 Sr at 3.79 Å [2 more Al at 3.30 Å]", "Al2": "1 Ni at 2.48 Å, 8 Al at 2.75 to 2.87 Å and 2 Sr at 3.35 and 3.47 Å"}, "lowest_mixture_of_other_formulas": [{"formula": "SrNi2Al9", "space_group": "P6/mmm", "share_of_atoms": 0.545, "formation_energy_eV_per_atom": -0.385, "structure_is_from": "the Materials Project"}, {"formula": "SrAl4", "space_group": "I4/mmm", "share_of_atoms": 0.227, "formation_energy_eV_per_atom": -0.26, "structure_is_from": "the Materials Project"}, {"formula": "Al", "share_of_atoms": 0.227}], "energy_above_that_mixture_meV_per_atom": 5}, "notes_on_the_results": {"notes": ["The relaxed crystal is itself among the listed phases, one built by analogy with a form of CaNiAl₉.", "No moments survive from a start with parallel spins."]}, "run_times": {"relaxation_and_ground_state": ["The learned potential PET-OMat, first guess at the structure, which DFT may not use (22 atoms): 13 s on 4 vCPUs (AMD EPYC).", "r²SCAN single point, 2 runs (22 atoms): 15 s (5×5×5 k-mesh, light settings) and 18 s (3×3×3 k-mesh, spin-polarised) on 4 vCPUs (AMD EPYC).", "r²SCAN single point, 2 runs (22 atoms): 8 s (7×7×7 k-mesh) and 11 s (5×5×5 k-mesh, spin-polarised, light settings) on 16 vCPUs (AMD EPYC).", "r²SCAN relaxation (22 atoms, 5×5×5 k-mesh, 6 steps): 12 s on 16 vCPUs (AMD EPYC).", "r²SCAN single point with band energies (22 atoms, 135 k-points, bands at 80 k-points): 15 s on 16 vCPUs (AMD EPYC).", "Together these used 15 vCPU-minutes."]}}